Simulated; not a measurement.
{"formula": "Ca2Ru2O7", "space_group": "Fd-3m", "property": "vacancy", "of": {"defect": "Ru vacancy", "charge": 0}, "method": {"name": "r²SCAN supercell, relaxed in a fixed cell", "program": "dft", "known_error": "In 25 pure metals the vacancy's energy was 0.3 eV from the measured one on average and up to 1.1 eV off, and five vacancies other than O's in compounds with a gap were 0.2 to 1.1 eV too low; no alloy or metallic compound was checked, and of magnetic compounds only two oxides, whose O vacancies were 0.3 and 0.9 eV too high."}, "notes": ["Those differ slightly, which adds to the error of any difference between the runs, and can by itself fail a check.", "It is in an antiferromagnetic supercell of 88 atoms that repeats every 10.2 Å.", "In the compound the chemical potential of Ru is at most its element's, and wherever it is lower, the vacancy costs less by as much.", "This functional tends to spread holes that may really be localised, with a distortion and a deep level, and no starting structure was made to localise a single one.", "Only the neutral defect was calculated, though in a crystal with a gap a charged one may cost less.", "The remaining notes are on the crystal's structure and ground state.", "A real form can lie above another if it is made at high pressure or temperature. DFT can also misrank two forms, as r²SCAN puts rutile above anatase, and hcp Co above bcc.", "r²SCAN can choose the wrong magnetic order, or give one to a crystal that really has none."], "caution": "Some of these results are doubtful; see the notes after them.", "values": {"formation_energy_with_its_atom_put_in_its_element_eV": 7.33, "the_same_with_no_atom_moved_eV": 9.79, "element_as": "hcp Ru (space group P6_3/mmc)", "change_of_net_moment_muB": 2.0}, "structure": {"origin_choice": 2, "cell": {"a": 10.196}, "sites": [["Ca", "16c", 0, 0, 0], ["Ru", "16d", 0.5, 0.5, 0.5], ["O", "8a", 0.125, 0.125, 0.125], ["O", "48f", 0.4311, 0.125, 0.125]], "relaxed_in": "r²SCAN", "starting_structure": "a calculated one from the Materials Project"}, "ground_state": {"method": "r²SCAN", "program": "dft", "energy_above_hull_meV_per_atom": 9, "magnetic_order": "antiferromagnetic"}, "notes_on_the_results": {"notes": ["Relaxing moves the nearest atoms: 6 O by 0.07 to 0.17 Å outwards.", "The crystal's gap in r²SCAN is 0.15 eV, and the vacancy leaves 5.0 holes in the valence band or near it. Electrons or holes crowd the band of so small a cell, and an estimate of that, 0.45 eV, has been taken off the energy. Even so, the vacancy's energy can lie 0.5 eV from a lone one's.", "A learned potential (PET-OMat) gave DFT its first guess, and found no other low minimum by pushing the atoms around this vacancy. Six further starting structures for DFT had a new bond or two between the vacancy's anions. Those gave no clearly lower form. Also relaxed: the same site from a starting structure with bonded anions, 0.88 eV higher (its largest move is O's 1.55 Å and its shortest new contact is O–O at 1.29 Å); the same site from a starting structure with bonded anions, 1.03 eV higher (its largest move is O's 1.50 Å and its shortest new contact is O–O at 1.28 Å); the same site from a starting structure with bonded anions, 1.21 eV higher (its largest move is O's 0.77 Å and its shortest new contact is O–O at 1.23 Å); the same site from a starting structure with bonded anions, 1.22 eV higher; the same site from a starting structure with bonded anions, 2.10 eV higher; the same site from a starting structure with bonded anions, 2.57 eV higher.", "The remaining notes are on the crystal's structure and ground state.", "The crystal lies 9 meV per atom above another structure of this formula, one built by analogy with a form of Ca₂Os₂O₇, in space group Ima2.", "In its magnetic order, a distortion shifts atoms by up to 0.05 Å, which is averaged out in the structure that is given.", "Without a U, the gap in r²SCAN of a compound with moments on an open d shell can be several times too narrow.", "The ground state leaves out spin–orbit coupling, which is strong on Ru, and can change or remove the moments, and with them the order and any gap."]}, "run_times": {"this_property": ["The learned potential PET-OMat, relaxations of a supercell with a vacancy (87 atoms, 1 defect position): 66 s on 16 vCPUs (AMD EPYC).", "r²SCAN relaxation in a fixed cell, 8 runs (3×3×3 k-mesh, spin-polarised): from 3.5 min (88 atoms, 6 steps) to 21 min (87 atoms, 17 steps) on 16 vCPUs (AMD EPYC), summing to 81 min.", "r²SCAN single point, 9 runs (spin-polarised): from 30 s (44 atoms, 54 k-points) to 4.1 min (87 atoms, 3×3×3 k-mesh) on 16 vCPUs, summing to 27 min.", "r²SCAN single point (87 atoms, 3×3×3 k-mesh, spin-polarised): 9.8 min on 16 vCPUs (AMD EPYC).", "Together these used 32 vCPU-hours.", "Its runs, timed or not, include those on the perfect crystal, but not any shared ones behind its element's energy."]}}